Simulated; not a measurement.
{"material": "Fm-3m VH₂(111) on Pm-3m BaNbO₃(111)", "family": "joints between two conductors", "design": {"substrate": "BaNbO3", "film": "VH2", "fit": 1}, "method": "One abrupt interface between two stoichiometric slabs in vacuum, at 0 K, with the film strained to the substrate. Indices are on the axes of each space group's standard setting. Each crystal was relaxed beforehand in r²SCAN+rVV10 in VASP. The learned potential PET-MAD ranked its faces and endings, and with D3 chose the arrangement, and but for magnetic metals and some other magnets set the film's thinning and inner displacements and each slab's far face, which DFT holds as they are. r²SCAN+rVV10 in our DFT code (PAW, 480 eV, dipole correction) relaxed up to 6 Å on each side of the interface, and the same atoms of each slab alone, for up to three pairs of endings. The values are those of the pair with the highest work of separation less the cost of its two cuts, which is the potential's less what the bare slabs gain in DFT.", "check_against_measurements": {"summary": "The works were compared with published values for 30 pairs. The 6 pairs of solid elements, whose values rest on estimated surface energies, were 0.27 J/m² off (root mean square), but the 24 of a metal on a carbide, nitride or boride, mostly measured as liquid drops and then raised by 28% (the median by which the solid metals' calculated surface energies exceed their liquids' measured surface tensions), were 1.3 J/m² too high on average, and their differences hardly beat predicting none (1.15 against 1.26 J/m²). The work functions of 41 faces, nearly all of elements, were 0.31 eV off, and 0.11 eV too low on average. Works between other compounds, and the distance, are unchecked. About a fifth of the library was added after this comparison: most of its magnets, ordered alloys and semimetals, every crystal of over 24 atoms, and those with Pr, Nd or a noble gas.", "properties": {"work of separation": {"bar": "missed, with an error in a change of 1.18 J/m², against a bar of 0.45 and 1.44 for predicting no change", "least_change_taken_as_resolved": "1.45 J/m²"}, "contact potential": {"bar": "missed, with an error in a change of 0.41 eV, against a bar of 0.30 and 0.82 for predicting no change", "least_change_taken_as_resolved": "0.45 eV"}}}, "warnings": ["BaNbO₃ is taken to have no magnetic order, and so has no spin here, whether or not r²SCAN would give it a moment.", "VH₂ is taken to have no magnetic order, and so has no spin here, whether or not r²SCAN would give it a moment.", "Nothing tests how far the two crystals would react in time, or whether this interface could be grown. Other faces, endings or oxygen contents can give very different values."], "substrate": {"formula": "BaNbO3", "space_group": "Pm-3m", "lattice_lengths_A": [4.087, 4.087, 4.087], "face": "(111)", "cells_in_the_ending": 1, "outer_planes_before_relaxing": "Nb, BaO₃ at 1.2 Å, Nb at 2.4 Å", "on_the_relaxed_bare_face": "each element's outermost atom lies at a depth of 0.0 Å for Nb, 0.7 Å for O and 1.0 Å for Ba", "bare_work_function_eV": 4.1}, "film": {"formula": "VH2", "space_group": "Fm-3m", "lattice_lengths_A": [4.182, 4.182, 4.182], "face": "(111)", "cells_in_the_ending": 1, "outer_planes_before_relaxing": "H, V at 0.6 Å, H at 1.2 Å, H at 2.4 Å", "on_the_relaxed_bare_face": "each element's outermost atom lies at a depth of 0.0 Å for H and 0.9 Å for V", "note": "The lattice lengths are the unstrained crystal's, and the bare levels the strained film's.", "bare_work_function_eV": 4.58}, "fit": "4 cells of VH₂(111) on 1 of BaNbO₃(111), with [01-1] along [10-1], in 28.9 Å² and 73 atoms; the film is strained by −2.3% and −2.3% in the plane and +1.1% along its normal", "values": {"work_of_separation_J_per_m2": 2.83, "shortest_distance_across_A": 2.08, "contact_potential_eV": 0.47}, "standard_errors": {}, "definitions": {"work_of_separation_J_per_m2": "The energy to part the interface into two relaxed slabs, with the film still strained.", "shortest_distance_across_A": "The shortest distance between an atom of the substrate and one of the film.", "contact_potential_eV": "The film's work function less the substrate's, on the bare faces that join."}, "search": ["the learned potential PET-MAD, with D3's dispersion, relaxed 32 placings of 2 pairs of endings, and has a work of separation of 2.84 J/m² for this one", "BaNbO₃ ends, before relaxing and in one cell of its face, in Nb, BaO₃ at 1.2 Å, Nb at 2.4 Å", "VH₂ ends, before relaxing and in one cell of its face, in H, V at 0.6 Å, H at 1.2 Å, H at 2.4 Å"], "other_endings": [], "bonding": "shortest distance across 2.08 Å (H–Nb, the film's atom first); contacts within 1.17 times their covalent radii and 0.7 Å of both atoms' shortest: H–Nb 10.4 per nm² at 2.08 Å, V–Nb 10.4 per nm² at 2.73 Å, V–Ba 3.5 per nm² at 3.44 Å", "structure": {"cell_A": [[5.78, 0.0, 0.0], [-2.89, 5.006, 0.0], [0.0, 0.0, 34.56]], "symbols": "Ba O O O Nb Ba O O O Nb Ba O O O Nb Ba O O O Nb Ba O O O Nb H V H H V H H V H H V H H V H H V H H V H H V H H V H H V H H V H H V H H V H H V H H V H H V H", "substrate_atoms": 25, "positions_from_the_learned_potential_A": [[2.89, 1.68, 6.73], [-1.49, 4.17, 7.05], [0.02, 1.64, 7.04], [1.46, 4.21, 7.05], [5.78, 0.0, 7.87], [-0.0, 3.34, 9.08], [4.31, 0.85, 9.37], [2.88, 3.31, 9.37], [1.47, 0.85, 9.37], [2.89, 1.67, 10.4], [0.0, 0.0, 11.65], [1.44, 2.5, 11.65], [2.89, -0.0, 11.65], [-1.44, 2.5, 11.65], [-0.0, 3.34, 12.8], [2.89, 1.67, 14.0], [-1.43, 4.16, 13.97], [-0.0, 1.69, 13.97], [1.43, 4.16, 13.97], [2.89, 5.0, 15.29], [0.0, 3.34, 16.3], [4.34, 0.83, 16.26], [2.89, 3.34, 16.26], [1.44, 0.83, 16.26], [2.89, 1.67, 17.63], [1.46, 4.17, 27.83], [0.02, 3.33, 27.02], [1.46, 2.5, 26.45], [0.01, 3.33, 25.27], [1.45, 2.5, 24.63], [1.45, 4.17, 24.0], [1.45, 2.49, 22.83], [1.45, 4.16, 22.21], [0.0, 3.33, 21.57], [1.47, 4.17, 20.39], [0.01, 3.33, 19.81], [1.46, 2.49, 18.82], [0.02, 1.67, 27.83], [4.35, 0.83, 27.02], [-2.88, 5.0, 26.45], [4.34, 0.83, 25.27], [-2.88, 5.0, 24.63], [0.01, 1.66, 24.0], [-2.89, 5.0, 22.82], [0.0, 1.67, 22.21], [4.34, 0.83, 21.56], [0.01, 1.65, 20.39], [4.34, 0.83, 19.73], [-2.88, 5.0, 18.9], [-1.43, 4.17, 27.83], [2.91, 3.33, 27.02], [-1.43, 2.5, 26.45], [2.9, 3.33, 25.27], [-1.44, 2.5, 24.63], [-1.44, 4.17, 24.0], [4.34, 2.49, 22.83], [-1.44, 4.16, 22.21], [2.89, 3.33, 21.56], [-1.45, 4.17, 20.39], [2.9, 3.32, 19.72], [4.33, 2.48, 18.82], [2.91, 1.67, 27.83], [1.46, 0.83, 27.02], [0.02, 5.0, 26.45], [1.45, 0.83, 25.27], [0.01, 5.0, 24.63], [2.9, 1.66, 24.0], [0.0, 5.0, 22.83], [2.89, 1.66, 22.18], [1.45, 0.82, 21.56], [2.89, 1.66, 20.43], [1.45, 0.83, 19.73], [2.9, 0.01, 18.82]], "relaxed_positions_A": [[2.89, 1.68, 6.73], [-1.49, 4.17, 7.05], [0.02, 1.64, 7.04], [1.46, 4.21, 7.05], [5.78, 0.0, 7.87], [-0.0, 3.34, 9.08], [4.31, 0.85, 9.37], [2.88, 3.31, 9.37], [1.47, 0.85, 9.37], [2.89, 1.67, 10.4], [0.0, 0.0, 11.65], [1.44, 2.5, 11.65], [2.89, 0.0, 11.65], [-1.44, 2.5, 11.65], [-0.0, 3.34, 12.81], [2.89, 1.67, 13.98], [-1.43, 4.17, 13.98], [-0.0, 1.68, 13.98], [1.44, 4.17, 13.98], [2.89, 5.0, 15.26], [0.0, 3.34, 16.32], [4.33, 0.83, 16.28], [2.89, 3.33, 16.28], [1.45, 0.84, 16.28], [2.89, 1.67, 17.55], [1.45, 4.17, 27.84], [0.01, 3.34, 27.03], [1.45, 2.5, 26.45], [0.0, 3.33, 25.28], [1.44, 2.5, 24.64], [1.44, 4.17, 24.01], [1.45, 2.49, 22.83], [1.44, 4.16, 22.21], [0.0, 3.33, 21.55], [1.45, 4.16, 20.36], [0.01, 3.33, 19.76], [1.45, 2.5, 18.8], [0.01, 1.67, 27.84], [4.34, 0.83, 27.03], [-2.88, 5.0, 26.45], [4.34, 0.83, 25.28], [-2.89, 5.0, 24.64], [-0.0, 1.66, 24.01], [-2.89, 5.0, 22.83], [0.0, 1.68, 22.21], [4.34, 0.83, 21.54], [0.0, 1.66, 20.36], [4.34, 0.83, 19.71], [-2.88, 5.0, 18.89], [-1.44, 4.17, 27.84], [2.9, 3.34, 27.03], [-1.44, 2.5, 26.45], [2.89, 3.33, 25.28], [-1.45, 2.5, 24.64], [-1.45, 4.17, 24.01], [4.33, 2.49, 22.84], [-1.43, 4.16, 22.21], [2.89, 3.33, 21.54], [-1.44, 4.16, 20.36], [2.89, 3.33, 19.71], [4.34, 2.5, 18.8], [2.9, 1.67, 27.84], [1.45, 0.83, 27.03], [0.01, 5.0, 26.45], [1.45, 0.83, 25.28], [-0.0, 5.0, 24.64], [2.89, 1.66, 24.01], [0.0, 5.01, 22.84], [2.89, 1.66, 22.17], [1.45, 0.83, 21.54], [2.9, 1.66, 20.39], [1.45, 0.83, 19.71], [2.89, -0.01, 18.8]], "largest_force_eV_per_A": 0.064}, "run_times": ["structure search with the learned potential PET-MAD and D3 (73 atoms): 124 s on 16 vCPUs (Intel Xeon).", "r²SCAN+rVV10 relaxation of a slab in our DFT code, 3 runs (25 to 73 atoms): 37 to 82 s each on 16 vCPUs (AMD EPYC).", "r²SCAN+rVV10 single point of a slab in our DFT code, 3 runs (25 to 73 atoms): 12 to 107 s each on 16 vCPUs (AMD EPYC, Intel Xeon)."]}